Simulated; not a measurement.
{"formula": "NbVO4", "space_group": "I4_1/a", "property": "orbital make-up of the electronic states", "method": {"name": "r²SCAN+U (U = 1 eV on V), with Löwdin's projections of the states", "program": "our DFT code", "known_error": "In our tests on eleven compounds of Cr to Ni, VASP's U, which acts on other orbitals than our DFT code's, gave the d states 1 to 9 points more of the valence edge, in one made the lowest empty state another band's, and moved the d states' centre up by up to 0.4 eV and the anion's p down by up to 0.6 in the five where those were compared, while another choice of orbitals often changes a share by 10 to 60% of itself."}, "notes": ["Our DFT code projects the states on free atoms' orbitals, made orthogonal by Löwdin's method, and our own script averages over energy, so counts and shares are approximate.", "A shell's centre is the mean energy of the middle 80% of its filled states, over all its element's atoms, and its marks are the means around their 10% and 90% points. Its count includes its share of the bonds, so a formally empty shell has one too.", "What a shell has below the lowest energy that is counted, as in the 2s bands of N, O and F, is left out, so its count can be short.", "Energies are from the valence-band top, and states are counted down to −12 eV. A shell may have gaps between its marks, so its centre is a mean and needn't be a level. Weight in a distant band can pull a mark far out, and the centre too.", "The U lowers the filled states of the shell that it acts on and raises the empty ones, so these figures depend on its size.", "The shares of the highest filled and the lowest empty state are means over any states that are degenerate with them. Those within 0.3 eV can differ, since a flatter band nearby can outweigh that state.", "The rest of the states lies in shells that aren't named, such as most elements' outer s, or in no orbital, as between the atoms. Most metals' empty p shells aren't projected on, so their neighbours' counts and shares take in part of that weight.", "The remaining notes are on the crystal's structure and ground state.", "In our tests on oxides, the gap in r²SCAN with a U missed measured ones by 0.5 eV on average, and was about as often too wide as too narrow.", "r²SCAN+U can choose the wrong magnetic order, or give one to a crystal that really has none."], "caution": "The crystal's structure or ground state is in some doubt; see the notes after the results.", "values": {"filled_shells": {"Nb 4d": {"electrons_per_atom": 2.5, "centre_eV": -5.6, "lower_mark_eV": -7.1, "upper_mark_eV": -3.0}, "V 3d": {"electrons_per_atom": 3.1, "centre_eV": -2.37, "lower_mark_eV": -6.1, "upper_mark_eV": -0.3}, "O 2p": {"electrons_per_atom": 4.9, "centre_eV": -4.37, "lower_mark_eV": -6.7, "upper_mark_eV": -2.3}}, "shares_within_0.3_eV_of_the_valence_band_top_percent": {"V 3d": 66, "O 2p": 29, "Nb 4d": 3, "the rest": 1}, "shares_within_0.3_eV_of_the_conduction_band_bottom_percent": {"Nb 4d": 63, "V 3d": 27, "O 2p": 6, "the rest": 4}, "shares_of_the_highest_filled_state_percent": {"V 3d": 63, "O 2p": 35, "Nb 4d": 1, "the rest": 2}, "shares_of_the_lowest_empty_state_percent": {"Nb 4d": 66, "V 3d": 28, "O 2p": 3, "the rest": 3}, "other_spins_edge_below_the_valence_band_top_eV": 1.82, "other_spins_edge_above_the_conduction_band_bottom_eV": 0.31, "top_and_bottom_have_opposite_spins": false}, "structure": {"origin_choice": 2, "cell": {"a": 4.871, "c": 10.229}, "sites": [["Nb", "4a", 0, 0.25, 0.125], ["V", "4b", 0, 0.25, 0.625], ["O", "16f", 0.2613, 0.001, 0.2827]], "relaxed_in": "r²SCAN+U (U = 1 eV on V)", "starting_structure": "a calculated one from the Materials Project"}, "ground_state": {"method": "r²SCAN+U", "program": "our DFT code", "energy_above_hull_meV_per_atom": 86, "magnetic_order": "ferromagnetic"}, "notes_on_the_results": {"notes": ["The remaining notes are on the crystal's structure and ground state.", "The crystal lies 86 meV per atom above another structure of this formula, one from OQMD in space group C2/m.", "The gap depends on the magnetic order: on the k-points of the final runs in r²SCAN+U, an order with opposed spins at +2.4 meV per V has a gap about 0.3 eV wider than the given order's.", "The electrons with a U may settle in several states, and this is the lowest that a search found in this cell."]}, "run_times": {"this_property": ["Our DFT code, r²SCAN+U single point with density of states (12 atoms, 6×6×6 k-mesh, 13×13×13 k-mesh for the density of states, spin-polarised): 21 s on 16 vCPUs (AMD EPYC)."]}}